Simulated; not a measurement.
{"formula": "Li3YbSb2", "space_group": "P-3m1", "property": "Mössbauer parameters", "of": {"nucleus": "121Sb"}, "method": {"name": "r²SCAN", "program": "dft", "known_error": "In our tests its isomer shifts missed 16 measured ones by 0.5 mm/s on average, and its quadrupole couplings missed 83 measured ones of various elements, three of them Sb's, by 10% in the median."}, "notes": ["The parameters are for atoms at rest. Velocities are for the γ ray of 37.13 keV. The coupling is eQVzz, for the ground level's tabulated quadrupole moment Q of −543 mb (Stone, IAEA, INDC(NDS)-0833, 2021).", "The hyperfine field rests on the calculated magnetic order, leaves out its orbital and dipolar parts, and isn't given as a value. At Sb in Pd₂MnSb it was 15% too large (Phys. Rev. C 13, OSTI 7362589).", "The isomer shift is against InSb, from the density at the nucleus by a straight line that is fitted to the measured shifts of 16 sites. In our tests that line put InSb itself at +0.47 mm/s, and not at zero. How well it ranks similar crystals hasn't been tested.", "Spin–orbit coupling is left out, which can move the gradients at and beside Yb and Sb. In our tests it moved some heavy elements' by next to nothing, and Bi's in Bi₂Se₃ by over half.", "The gradients are those of the magnetic state, whose order, uneven filling of the orbitals or slight distortion can give a site a gradient or an asymmetry that the structure's symmetry forbids.", "The remaining notes are on the crystal's structure and ground state.", "r²SCAN binds trivalent Yb too weakly, by about 0.6 eV for each Yb atom beyond its usual error, and divalent YbCl₂ by 0.4, in our tests against measurement. It also puts Yb's filled 4f levels too high, which narrows the gap of a compound of divalent Yb or closes it.", "r²SCAN can give a metal moments that are too large, or that the real one lacks, and can choose the wrong order."], "caution": "The crystal's structure or ground state is in some doubt; see the notes after the results.", "structure": {"cell": {"a": 4.574, "c": 7.078}, "sites": [["Li", "1a", 0, 0, 0], ["Li", "2d", "1/3", "2/3", 0.1549], ["Yb", "1b", 0, 0, 0.5], ["Sb", "2d", "1/3", "2/3", 0.7473]], "relaxed_in": "r²SCAN", "starting_structure": "a calculated one from the Alexandria database"}, "values": {"sites": {"Sb": {"isomer_shift_mm_per_s": 1.34, "quadrupole_coupling_mm_per_s": -2.75, "Vzz_1e21_V_per_m2": 6.27, "asymmetry": 0.01, "Vzz_axis": "along c (towards a neighbouring Li)", "contact_hyperfine_field_T": null}}}, "ground_state": {"method": "r²SCAN", "program": "dft", "energy_above_hull_meV_per_atom": 0, "magnetic_order": "antiferromagnetic", "kind_of_order_is_decided_in_this_method": false}, "notes_on_the_results": {"notes": ["At Sb the calculation gives a contact hyperfine field of size 0.3 T.", "By Löwdin's projections, Sb's valence shell holds 1.51 s and 4.29 p electrons, of which the p orbital along the axis of Vzz holds 1.40 electrons, and the two across it 1.44 each on average. These counts move charge from anions to cations, so they compare only between sites with like neighbours, and to about 0.03 electron. In our tests an imbalance of under 0.2 electron followed the gradient poorly. In a few test crystals an s electron was worth about −19 mm/s of shift, and a p electron +1.", "The remaining notes are on the crystal's structure and ground state.", "The magnetic order is undecided, since the lowest states are too close to rank with confidence.", "Spin–orbit coupling takes the ground state's density of states at the Fermi level from 0.73 to 0.90 per eV per atom. So large a change may come from a sharp peak, and is then unreliable."]}, "run_times": {"this_property": ["r²SCAN single point with electric field gradients (12 atoms, 720 k-points, spin-polarised): 5.0 min on 32 vCPUs (Intel Xeon).", "r²SCAN single point with electric field gradients (12 atoms, 336 k-points, spin-polarised): 90 s on 16 vCPUs (AMD EPYC).", "r²SCAN single point (12 atoms, 486 k-points, spin-polarised): 5.0 min on 16 vCPUs (Intel Xeon).", "Together these used 4.4 vCPU-hours."]}}